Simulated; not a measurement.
{"reaction": "[VOF₂(OH)(H₂O)₂] + HF ⇌ [VOF₃(H₂O)₂] + H₂O", "what": "Exchange of hydroxide, oxide or water for HF, to give V(V) with 3 × fluoride, at a net charge of 0", "ligand": {"name": "fluoride", "as_a_neutral_molecule": "HF", "SMILES_without_its_movable_protons,_and_with_its_donors_numbered": "[F-:1]"}, "about": "An equilibrium in water at 25 °C and infinite dilution, of the sort that decides what wet etches, cleans and polishes dissolve and keep in solution. A complex here has one central atom, and is given in its lowest form found, with whatever number of bound waters that has. Ions and ligands are crossed to fill series, so many of these species would really precipitate, polymerise or react further, or form too slowly to be seen, and none of that is considered.", "series": ["Exchange of hydroxide, oxide or water for HF, to give M(V) with 3 × fluoride, at a net charge of 0", "Exchange of hydroxide, oxide or water for L, with a charge of 0, to give V(V) with 3 × L, at a net charge of 0", "Exchange of hydroxide, oxide or water for HF, to give V(V) with n × fluoride, at a net charge of 0", "Exchange of hydroxide, oxide or water for HF, to give V(V) with 3 × fluoride, at a net charge of q"], "method": {"solvent": "There are two models of the water, both inside a continuum. The fuller one gives each solute 12 explicit outer waters, beyond any that are bound to its centre. The other has no outer waters. The continuum has no hydrogen bonds, and hydrates small or highly charged ions too weakly, so without outer waters a reaction that neutralises charge is often too favourable by many powers of ten.", "structures": "The learned potential OrbMol-v2, with a cheap continuum and corrections from DFT, searched the number of bound waters, the donors, the protons' places, the shape and the conformation. The lowest forms were then relaxed in B3LYP-D4 by PySCF, in C-PCM water with SMD's radii, with def2-SVP on H to F, def2-TZVP on heavier atoms (less the main groups' f functions), and diffuse functions on N, chalcogens and halogens. They were ranked by their free energy in ωB97M-V, the main method, less 8 kJ/mol for each bound water, which is our estimate of its gain from outer waters. The lowest was given outer waters, as were any close second and any likely form with one or two more bound waters, which may last only among outer ones. The lowest of those was then taken, by that method and the potential's vibrations, or by DFT's own where those were in doubt. It's used in every method. The model with no outer waters uses the form from which that cluster was begun, which needn't be its own lowest. Except under its clusters, a species is described below as it is with no outer waters.", "outer_waters": "The learned potential searched about 250 arrangements of the outer waters on that form, and B3LYP-D4 relaxed the whole of the likeliest cluster in which the solute keeps its protons and ligands. Its vibrations are from one-sided differences of DFT's forces, less the potential's estimate of their anharmonic error. A solute X has the chemical potential of X(H₂O)₁₂, less that of (H₂O)₁₂ at a twelfth of the liquid's concentration. One minimum so stands for the liquid's many arrangements. Bound waters may come off as it relaxes, which leaves more than 12 outer ones, and those further ones are subtracted at water's own chemical potential. The solute's conformation isn't searched again among the waters, so it may keep an inner hydrogen bond that they would really open. A free ligand, or an ion with only water's ligands, usually has the mean of two or three independent searches. Any CCSD(T) value with outer waters is ωB97M-V's, plus what CCSD(T) changes in the reaction without them, in which each proton is for this counted as H₃O⁺ less H₂O. There is none if a species has another form among the waters.", "free_energies": "All methods share the terms for nuclear motion: a rigid rotor with B3LYP-D4's unscaled harmonic vibrations, from differences of its forces, with Grimme's free-rotor entropy for modes under about 100 cm⁻¹. Small imaginary wavenumbers, which waters' nearly free turns often give, count as real. The terms include the spin's multiplicity and the symmetry number, which for a complex and its clusters is that of its donors on the nearest ideal polyhedron, halved if it's chiral and its ligand isn't. A linear complex has the whole molecule's, if that is larger. Other forms, conformers and orbital degeneracy aren't counted. Solutes are at 1 mol/L, and water is the pure liquid.", "stand_ins": "So it searched again, with a closed-shell element standing in for the centre, for the outer waters of [VOF₂(OH)(H₂O)₂], and for the outer waters of [VOF₃(H₂O)₂]. DFT relaxed both results with the real element, and the second was taken if it was clearly lower or a new form.", "energies": "Final energies are single points by PySCF, in the def2-TZVPD basis with density fitting, in SMD's continuum of water at 25 °C, with SMD18's radii for Br and I and at least 2 Å for each metal. Elements past Kr have def2's scalar-relativistic core potentials, and there is no other relativity, no spin–orbit coupling and no counterpoise correction. The second continuum is C-PCM, with 1.2 times the van der Waals radii (1.32 Å for H, and at least 2.4 Å for metals) and no surface tensions. The values in a vacuum are on the same structures. There most ions with two or more negative charges don't bind their last electrons, which only the basis holds in. CCSD(T) is a composite estimate of its basis limit in a vacuum, with ωB97M-V's solvation energy added: Hartree–Fock in quadruple zeta, MP2's correlation extrapolated from triple and quadruple zeta (both by PySCF), and Psi4's DLPNO-CCSD(T) less its local MP2 in triple zeta, with its normal cut-offs, but for a tight one on pairs and looser ones on triples. The bases are jun-cc-pV(n+d)Z for H, B to F and Al to Cl, cc-pwCVnZ for the d block, and aug-cc-pwCVnZ less its highest diffuse shell for the heavier p block, with core potentials from Cu on. The d block's outer cores and the heavier p block's d shells are correlated, and other cores are frozen. On 14 small reactions of ours, the local approximation was 0.014 eV (0.6% of their mean size) from canonical CCSD(T) on average, and at most 0.04 eV (3%), and bound every complex a little too weakly. The local approximation can err more for a metal's oxo ions than for other species. On seven such reactions it was within 0.04 eV of canonical CCSD(T) for four, and off by 1.0, 2.2 and 2.3 powers of ten for the rest, the last being for HMnO₄'s pKa with no outer waters, which it puts at −2.0 against the canonical −4.3 (about 50% off).", "water": "With outer waters, a water molecule's chemical potential is the step from (H₂O)₁₂ to (H₂O)₁₃, by the means of about 16 searches of each. Without them, it's that of one molecule in the continuum, at 55.34 mol/L.", "properties": "Charges, spins and Wiberg's bond orders are of ωB97M-V's orbitals in SMD, in intrinsic atomic orbitals that are built on the free atoms' Hartree–Fock orbitals. The frontier levels are that calculation's too, where the lowest empty one is often a diffuse state, and the dipole is about the centre of mass.", "tests": "Of 464 species that were searched again with twice the starts, 13 came out over 14 kJ/mol lower with outer waters, which is 2.5 powers of ten in a constant, and 13 as much higher. The largest fall was 25 kJ/mol. Of 925 searches of outer waters on ions that had several, 1 ended over 25 kJ/mol above their middle one, or the lower of two. Such a stray is left out, but wouldn't be noticed in a complex with a ligand, which nearly always has only one. In 189 reactions with no outer waters, ωB97M-V/def2-QZVPPD was 2.9 kJ/mol from the main method on average (4.2% of their free energies' mean size). In 189 reactions with no outer waters, ωB97M-V by Psi4 was 0.9 kJ/mol from the main method on average (1.3% of their free energies' mean size).", "runs": "The runs below include those on rival forms, whose warnings needn't apply to the forms that are used."}, "results": [{"model": "with 12 outer waters", "equation": "[VOF₂(OH)(H₂O)₂] + HF ⇌ [VOF₃(H₂O)₂] + H₂O", "known_error": "We found too few measured constants of this sort to check it. As a rough guide, this is the check of our binding constants. Against 553 binding constants that were measured, or follow from measured constants, ωB97M-V's values with 12 outer waters were 2.5 powers of ten off on average (50% of their mean size), with a mean error of +1.8.", "scatter": "Independent searches of one solute's outer waters scatter by about 6 kJ/mol, which here is a standard deviation of about 1.5 in the value.", "log₁₀ K of exchange": {"ωB97M-V": 1.7, "PBE0-D3(BJ)": 2.0, "r²SCAN-D4": 1.0, "CCSD(T)": 1.2}, "agreement": "The 4 methods agree in sign, and span 1.0, or 59% of ωB97M-V's value. They share the structures and the model of the water, whose errors aren't in that spread."}, {"model": "with no outer waters", "equation": "[VOF₂(OH)(H₂O)₂] + HF ⇌ [VOF₃(H₂O)₂] + H₂O", "known_error": "We found too few measured constants of this sort to check it. As a rough guide, this is the check of our binding constants. Against 553 binding constants that were measured, or follow from measured constants, ωB97M-V's values with no outer waters were 9.3 powers of ten off on average (185% of their mean size), with a mean error of +9.3.", "log₁₀ K of exchange": {"ωB97M-V": 4.2, "PBE0-D3(BJ)": 3.9, "r²SCAN-D4": 4.5, "LC-ωPBE-D3(BJ)": 4.8, "CCSD(T)": 3.7}, "agreement": "The 5 methods agree in sign, and span 1.1, or 26% of ωB97M-V's value. They share the structures and the model of the water, whose errors aren't in that spread.", "in_another_continuum": {"ωB97M-V in C-PCM": 3.6}}], "free_energy's_parts_kJ_per_mol": {"ωB97M-V energy in a vacuum": -30.0, "ωB97M-V SMD solvation": -4.5, "B3LYP-D4 nuclear motion, with spin and symmetry": 10.5, "total with no outer waters": -23.9, "ωB97M-V change to the model with outer waters": 14.5, "total with 12 outer waters": -9.4}, "species": [{"species": "[VOF₂(OH)(H₂O)₂]", "spin": "singlet", "coordination_number": 6, "shape": "distorted octahedral", "opposite_each_other": ["H₂O and O", "H₂O and OH"], "bonds_to_the_centre": [{"donor": "F", "B3LYP-D4_lengths_Å": [1.813, 1.813], "ωB97M-V_bond_orders": [0.64, 0.64]}, {"donor": "O", "B3LYP-D4_lengths_Å": [1.571], "ωB97M-V_bond_orders": [2.11]}, {"donor": "OH", "B3LYP-D4_lengths_Å": [1.781], "ωB97M-V_bond_orders": [1.01]}, {"donor": "H₂O", "B3LYP-D4_lengths_Å": [2.164, 2.393], "ωB97M-V_bond_orders": [0.26, 0.12]}], "ωB97M-V_charges_e": {"V": 1.55, "F, on average": -0.55, "H₂O, on average": 0.13, "OH": -0.3, "O": -0.41}, "most_positive_proton": {"on": "O", "ωB97M-V_charge_e": 0.437, "B3LYP-D4_bond_length_Å": 0.972}, "ωB97M-V_levels_eV": {"highest filled": -11.881, "lowest empty": -0.854}, "ωB97M-V_dipole_D": 10.64, "ωB97M-V_SMD_solvation_energy_kJ_per_mol": -108.7, "CCSD_T1_diagnostic": 0.029, "B3LYP-D4_zero_point_energy_kJ_per_mol": 184.7, "symmetry_number": 1, "searched": {"relaxations by the learned potential": 264, "constitutions ranked by DFT": 13, "forms that DFT began to relax": 8}, "other_forms": [{"form": "[VOF₂(OH)(H₂O)]", "spin": "singlet", "shape": "square pyramidal", "donors": {"F": 2, "O": 1, "OH": 1, "H₂O": 1}, "free_energy_above_it_with_no_outer_waters_kJ_per_mol": {"ωB97M-V": 0.2, "PBE0-D3(BJ)": -4.2, "r²SCAN-D4": 4.0, "LC-ωPBE-D3(BJ)": -4.9}}, {"form": "[VOF₂(OH)]", "spin": "singlet", "shape": "tetrahedral", "donors": {"F": 2, "O": 1, "OH": 1}, "free_energy_above_it_with_no_outer_waters_kJ_per_mol": {"ωB97M-V": -2.9, "PBE0-D3(BJ)": -10.9, "r²SCAN-D4": 5.3, "LC-ωPBE-D3(BJ)": -13.4}}], "its_clusters_with_outer_waters": [{"hydrogen_bonds_given_to_the_outer_waters": 5, "hydrogen_bonds_taken_from_them": 5, "ωB97M-V_charge_on_them_e": 0.21, "B3LYP-D4_bonds_to_the_centre_Å": {"F": [1.838, 1.859], "O": [1.575], "OH": [1.755], "H₂O": [2.099, 2.396]}, "ωB97M-V_chemical_potential_less_that_with_no_outer_waters_kJ_per_mol": 2.7}]}, {"species": "HF", "spin": "singlet", "most_positive_proton": {"on": "F", "ωB97M-V_charge_e": 0.511, "B3LYP-D4_bond_length_Å": 0.936}, "ωB97M-V_most_negative_donor's_charge_e": -0.51, "ωB97M-V_levels_eV": {"highest filled": -14.327, "lowest empty": 2.126}, "ωB97M-V_dipole_D": 2.17, "ωB97M-V_SMD_solvation_energy_kJ_per_mol": -17.9, "CCSD_T1_diagnostic": 0.01, "B3LYP-D4_zero_point_energy_kJ_per_mol": 23.4, "symmetry_number": 1, "searched": {"relaxations by the learned potential": 88, "constitutions ranked by DFT": 1, "forms that DFT began to relax": 1}, "its_clusters_with_outer_waters": [{"hydrogen_bonds_given_to_the_outer_waters": 1, "hydrogen_bonds_taken_from_them": 2, "ωB97M-V_charge_on_them_e": 0.17, "ωB97M-V_chemical_potential_less_that_with_no_outer_waters_kJ_per_mol": -12.1}, {"hydrogen_bonds_given_to_the_outer_waters": 1, "hydrogen_bonds_taken_from_them": 1, "ωB97M-V_charge_on_them_e": 0.16, "ωB97M-V_chemical_potential_less_that_with_no_outer_waters_kJ_per_mol": -9.1}, {"hydrogen_bonds_given_to_the_outer_waters": 1, "hydrogen_bonds_taken_from_them": 2, "ωB97M-V_charge_on_them_e": 0.17, "ωB97M-V_chemical_potential_less_that_with_no_outer_waters_kJ_per_mol": -8.6}]}, {"species": "[VOF₃(H₂O)₂]", "spin": "singlet", "coordination_number": 6, "shape": "distorted octahedral", "opposite_each_other": ["F and F", "F and H₂O", "H₂O and O"], "bonds_to_the_centre": [{"donor": "F", "B3LYP-D4_lengths_Å": [1.771, 1.792, 1.792], "ωB97M-V_bond_orders": [0.75, 0.7, 0.7]}, {"donor": "O", "B3LYP-D4_lengths_Å": [1.565], "ωB97M-V_bond_orders": [2.14]}, {"donor": "H₂O", "B3LYP-D4_lengths_Å": [2.13, 2.369], "ωB97M-V_bond_orders": [0.29, 0.14]}], "ωB97M-V_charges_e": {"V": 1.61, "F, on average": -0.5, "O": -0.37, "H₂O, on average": 0.14}, "most_positive_proton": {"on": "O", "ωB97M-V_charge_e": 0.443, "B3LYP-D4_bond_length_Å": 0.973}, "ωB97M-V_levels_eV": {"highest filled": -12.061, "lowest empty": -1.413}, "ωB97M-V_dipole_D": 10.45, "ωB97M-V_SMD_solvation_energy_kJ_per_mol": -100.3, "CCSD_T1_diagnostic": 0.0282, "B3LYP-D4_zero_point_energy_kJ_per_mol": 156.2, "symmetry_number": 1, "searched": {"relaxations by the learned potential": 352, "constitutions ranked by DFT": 11, "forms that DFT began to relax": 9}, "other_forms": [{"form": "[VOF₃(H₂O)]", "spin": "singlet", "shape": "square pyramidal", "donors": {"F": 3, "H₂O": 1, "O": 1}, "free_energy_above_it_with_no_outer_waters_kJ_per_mol": {"ωB97M-V": 1.8, "PBE0-D3(BJ)": -3.0, "r²SCAN-D4": 4.8, "LC-ωPBE-D3(BJ)": -3.5}}], "B3LYP-D4_harmonic_wavenumbers_cm⁻¹": "91 114 134 151 158 193 217 236 259 287 317 327 339 374 498 516 586 622 641 702 1071 1580 1582 3728 3761 3801 3838", "B3LYP-D4_atoms_Å": "V 0.000 0.000 0.000; F 0.430 -1.739 -0.012; F -1.707 -0.246 -0.399; F -0.241 1.568 0.832; O 0.591 0.470 -1.370; O -0.701 -0.691 2.154; O 1.871 0.115 1.012; H -0.280 -1.501 2.485; H -0.573 -0.033 2.856; H 2.180 -0.730 1.383; H 1.904 0.759 1.740", "its_clusters_with_outer_waters": [{"hydrogen_bonds_given_to_the_outer_waters": 4, "hydrogen_bonds_taken_from_them": 4, "ωB97M-V_charge_on_them_e": 0.24, "B3LYP-D4_bonds_to_the_centre_Å": {"F": [1.795, 1.817, 1.824], "O": [1.568], "H₂O": [2.01, 2.306]}, "ωB97M-V_chemical_potential_less_that_with_no_outer_waters_kJ_per_mol": -1.8}], "the_first_cluster's_B3LYP-D4_atoms_Å": "V 0.000 0.000 0.000; F -0.777 -1.644 -0.144; F -1.358 0.724 -0.924; F 0.426 1.618 0.709; O 1.103 -0.127 -1.107; O -1.480 0.116 1.765; O 1.190 -0.819 1.398; H -1.879 -0.765 1.961; H -1.164 0.483 2.632; H 1.783 -1.582 1.073; H 0.833 -1.081 2.306; O -0.538 1.032 4.130; H -1.134 1.465 4.784; H 0.184 1.670 3.906; O 3.105 -1.523 4.580; H 3.252 -1.545 5.538; H 2.122 -1.557 4.446; O -1.473 -3.280 4.092; H -1.970 -3.053 3.270; H -1.199 -4.203 3.979; O -5.048 -1.278 1.098; H -5.740 -1.344 1.773; H -4.747 -0.335 1.125; O -3.934 1.242 1.111; H -3.020 0.950 1.341; H -4.216 1.793 1.857; O 2.753 -2.712 0.607; H 2.255 -3.504 0.354; H 3.297 -2.978 1.397; O 0.514 -1.437 3.853; H -0.173 -2.142 3.972; H 0.093 -0.586 4.127; O 1.487 2.586 3.143; H 2.231 1.936 3.127; H 1.105 2.495 2.251; O 4.241 -3.259 2.802; H 3.856 -2.692 3.516; H 4.151 -4.168 3.124; O 3.371 0.587 2.759; H 3.395 -0.063 3.494; H 2.744 0.183 2.129; O -2.661 -2.377 1.813; H -3.571 -2.073 1.559; H -2.170 -2.487 0.980; O -2.231 2.216 5.957; H -3.089 2.453 5.570; H -2.452 1.625 6.694"}], "run_times": ["a search by a learned potential (OrbMol-v2, with a cheap continuum), with single points by B3LYP-D4 in C-PCM water in PySCF, 4 runs (2 to 12 atoms): 18 to 104 s each on 8 vCPUs (AMD EPYC).", "relaxation of the likeliest forms by B3LYP-D4 in C-PCM water, in PySCF, 3 runs (11 to 12 atoms): 113 to 190 s each on 8 vCPUs (AMD EPYC, Intel Xeon).", "a search by a learned potential (OrbMol-v2, with a cheap continuum), with single points and forces by B3LYP-D4 in C-PCM water in PySCF, 2 runs (14 to 15 atoms): 147 to 201 s each on 8 vCPUs (AMD EPYC).", "relaxation of the likeliest forms by B3LYP-D4 in C-PCM water, in PySCF, 2 runs (2 to 3 atoms): 16 to 17 s each on 4 vCPUs (AMD EPYC).", "vibrations by B3LYP-D4 in C-PCM water, in PySCF, 7 runs (2 to 12 atoms): 5 to 313 s each on 4 vCPUs (AMD EPYC, Intel Xeon).", "def2-TZVPD single points in PySCF, in four functionals in SMD water, and in ωB97M-V also in C-PCM and a vacuum, 12 runs (2 to 12 atoms): 9 to 268 s each on 4 vCPUs (AMD EPYC, Intel Xeon).", "a search for forms with more bound waters by a learned potential (OrbMol-v2, with a cheap continuum), with single points by B3LYP-D4 in C-PCM water in PySCF, 2 runs (14 to 15 atoms): 33 to 35 s each on 8 vCPUs (AMD EPYC).", "a search of outer waters by a learned potential (OrbMol-v2, with a cheap continuum), 6 runs (38 to 48 atoms): 374 to 795 s each on 32 vCPUs (AMD EPYC, Intel Xeon).", "relaxation with outer waters by B3LYP-D4 in C-PCM water, in PySCF, 9 runs (38 to 48 atoms): 313 to 1,156 s each on 16 vCPUs (AMD EPYC, Intel Xeon).", "a search of outer waters by a learned potential (OrbMol-v2, with a cheap continuum), with a closed-shell stand-in for the centre, 3 runs (42 to 48 atoms): 849 to 1,160 s each on 32 vCPUs (AMD EPYC).", "def2-TZVPD single points in PySCF, in three functionals in SMD water, 2 runs (47 to 48 atoms): 1,030 to 1,198 s each on 16 vCPUs (AMD EPYC).", "vibrations with outer waters by B3LYP-D4 in C-PCM water, in PySCF, 7 runs (38 to 48 atoms): 856 to 1,746 s each on 32 vCPUs (AMD EPYC, Intel Xeon).", "def2-TZVPD single points in PySCF, in three functionals in SMD water, 3 runs (38 atoms): 551 to 857 s each on 8 vCPUs (AMD EPYC, Intel Xeon)."]}